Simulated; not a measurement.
{"formula": "Ba3SrPo4", "space_group": "Cmmm", "property": "electric field gradients and quadrupole couplings", "method": {"name": "r²SCAN+rVV10", "program": "dft", "known_error": "In our tests on 74 crystals, 83 quadrupole couplings of various elements lay typically 10% from the measured ones, and within 25% four times in five, though small ones can be far off."}, "notes": ["The gradients are for atoms at rest. Vzz is the tensor's principal value of largest size. A coupling is the size of eQVzz/h, for the isotope's tabulated quadrupole moment Q (Stone, IAEA, INDC(NDS)-0833, 2021). A site's number counts its element's sites in the structure's order.", "Spin–orbit coupling is left out, which can move the gradients at and beside Po. In our tests it moved some heavy elements' by next to nothing, and Bi's in Bi₂Se₃ by over half.", "We haven't compared a gradient at Po1 and Po2 with measurement, so the known error doesn't cover it.", "The remaining notes are on the crystal's structure and ground state.", "Nearly all the compounds of Po from which the hull is built are copies of like elements' compounds, so a missing competing phase is likelier than usual.", "Without spin–orbit coupling, the gap in r²SCAN+rVV10 of a compound of Pb, Bi or Po can be far wider than the real one, as it is in PbTe and Bi₂Te₃.", "With spin–orbit coupling a gap in r²SCAN+rVV10 is usually too narrow, so it needn't be nearer the real one than the gap without."], "caution": "Some of these results are doubtful; see the notes after them.", "structure": {"cell": {"a": 9.995, "b": 14.135, "c": 4.997}, "sites": [["Ba", "2a", 0, 0, 0], ["Ba", "4f", 0.25, 0.25, 0.5], ["Sr", "2b", 0.5, 0, 0], ["Po", "4h", 0.2582, 0, 0.5], ["Po", "4i", 0, 0.2541, 0]], "relaxed_in": "r²SCAN+rVV10", "starting_structure": "a guess, made by putting other elements into another crystal's structure, with its cell estimated from like compounds, by learned potentials and a fit to DFT's volumes"}, "values": {"sites": {"Ba1": {"Vzz_1e21_V_per_m2": 0.39, "asymmetry": 0.81, "Vzz_axis": "along c", "isotope": "137Ba", "quadrupole_coupling_size_MHz": 2.23, "highest_NQR_line_MHz": 1.23}, "Ba2": {"Vzz_1e21_V_per_m2": 0.64, "asymmetry": 0.92, "Vzz_axis": "at 44° to its shortest bond (to Po)", "isotope": "137Ba", "quadrupole_coupling_size_MHz": 3.67, "highest_NQR_line_MHz": 2.08}, "Sr": {"Vzz_1e21_V_per_m2": 0.22, "asymmetry": 0.65, "isotope": "87Sr", "quadrupole_coupling_size_MHz": 1.64, "highest_NQR_line_MHz": 0.263}, "Po1": {"Vzz_1e21_V_per_m2": -8.46, "asymmetry": 0.08}, "Po2": {"Vzz_1e21_V_per_m2": 8.37, "asymmetry": 0.0}}}, "ground_state": {"method": "r²SCAN+rVV10", "program": "dft", "energy_above_hull_meV_per_atom": 8, "magnetic_order": "none"}, "notes_on_the_results": {"notes": ["Where the asymmetry is near 1, Vzz's sign and axis say little."]}, "run_times": {"this_property": ["r²SCAN+rVV10 single point with electric field gradients (8 atoms, 120 k-points): 34 s on 4 vCPUs (Intel Xeon)."]}}